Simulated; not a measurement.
{"formula": "Cs2ThCl4F2", "space_group": "C2/m", "property": "refractive index and optical absorption", "method": {"name": "r²SCAN+rVV10 by independent particles, moved to HSE06's gap, without excitons, local fields, phonons or spin–orbit coupling", "program": "dft", "known_error": "In our tests on 54 crystals with direct gaps over 1.2 eV, it missed the refractive index measured below the gap by 3% on average, while Abbe numbers were about a quarter too high, and absorption near the edge was often only half the measured."}, "notes": ["The onsets rest on HSE06's gap, which is too narrow in such halides, and leave out excitons, which lower a real edge and so take back part of that error. In our tests on five, that gap lay from 1.5 eV under the measured edge of absorption to 0.3 above it.", "Coordinates of k are in the reciprocal axes of the conventional cell.", "The remaining notes are on the crystal's structure and ground state.", "The gap of a halide in r²SCAN+rVV10 is typically 25 to 35% too narrow, by our tests."], "values": {"refractive_index_at_long_wavelengths": 1.66, "electronic_permittivity": 2.75, "refractive_index_at_589_nm": 1.68, "refractive_index_at_589_nm_by_polarisation": {"at 48° from c": 1.63, "at 38° from a": 1.7, "along b": 1.7}, "birefringence_at_long_wavelengths": 0.065, "birefringence_at_589_nm": 0.072, "abbe_number": 48, "onset_of_direct_absorption_at_1_per_μm_eV": 6.66, "onset_above_band_gap_eV": 0.16, "onset_of_direct_absorption_at_10_per_μm_eV": 6.82, "direct_absorption_at_589_nm_per_μm": 0, "efficiency_of_an_ideal_solar_cell_0.5_μm_thick_by_direct_absorption_percent": 0.0}, "structure": {"cell": {"a": 12.015, "b": 7.74, "c": 5.846, "beta": 100.33}, "sites": [["Cs", "4i", 0.3356, 0, 0.6788], ["Th", "2a", 0, 0, 0], ["Cl", "8j", 0.1032, 0.2556, 0.7923], ["F", "4i", 0.1416, 0, 0.2833]], "relaxed_in": "r²SCAN+rVV10", "starting_structure": "a calculated one, made by putting other elements into a structure from the Materials Project or the Crystallography Open Database and relaxing it with the learned potential PET-OMat"}, "ground_state": {"method": "r²SCAN+rVV10", "program": "dft", "energy_above_hull_meV_per_atom": 63, "magnetic_order": "none"}, "notes_on_the_results": {"notes": ["Every transition is moved up by 0.85 eV, which makes the least direct gap 6.55 eV, as in HSE06. The band gap in HSE06 is 6.49 eV, and without phonons nothing is absorbed between the two.", "The transition across r²SCAN+rVV10's least direct gap, at the zone-boundary point k = (0, 0, 0.5), is forbidden or nearly so: its Kane energy 2|p|²/m is under 0.01 eV. The first transition at that point whose mean Kane energy is 1 eV or more lies 0.67 eV higher.", "Some polarisation reaches 1 per μm at 6.64 eV, and at 6.83 eV all of them do, a spread of 0.19 eV. The first polarisation lies at 34° from c and the last at 50° from c, 84° apart.", "Up to 14 eV, the mean ε₂, smoothed by 0.1 eV, has peaks of 2.7 at 8.4 eV, 4.4 at 10.0 eV and 3.3 at 11.2 eV."]}, "run_times": {"this_property": ["HSE06 single point with band energies (9 atoms, 30 k-points, bands at 5 k-points): 22 s on 16 vCPUs (AMD EPYC).", "r²SCAN+rVV10 single point with independent-particle optics (9 atoms, 60 k-points, 100 bands, k·p interpolation between the k-points): 76 s on 4 vCPUs (Intel Xeon).", "r²SCAN+rVV10 single point with independent-particle optics (9 atoms, 60 k-points, 1 k-point for the optics, 42 empty bands): 32 s on 4 vCPUs (Intel Xeon).", "Together these used 13 vCPU-minutes."]}}